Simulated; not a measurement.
{"formula": "MgCN2", "space_group": "R-3m", "property": "point defect", "of": {"defect": "Sc on Mg's site"}, "method": {"name": "HSE06 supercell at one k-point, with the atoms held where r²SCAN left them after a search in PBEsol, and corrected for its size", "program": "VASP 6.6.1, with our DFT code for the band gap and the permittivities, and pydefect 0.10.1 for the correction", "known_error": "Twenty donors' levels were 0.13 eV from measured ones on average, but the eight deeper than 0.1 eV were 0.3 off and the worst 1.2."}, "notes": ["Charges from +1 to −3 were calculated, in a supercell of 60 atoms whose images lie 9.5 Å apart. There, at one mean-value k-point, away from Γ, VASP relaxed 18 defect structures with PBEsol, and then, with r²SCAN, the best at each charge that the defect held. A relaxation stops, often at its first step in the second functional, once it is predicted to gain under 4 meV more in the first or 8 meV in the second, and that gain is counted. One that runs out of steps may have up to 50 meV left. The size correction (after Kumagai and Oba) uses a static permittivity of 6.1 to 12.1 by axis.", "Where Sc has a partly filled d or f shell, its levels are less sure, since its structures and spins are r²SCAN's, and a hybrid too can misplace such a shell.", "Only the nearest neighbours are listed, so longer bonds may be left out.", "The remaining notes are on the crystal's structure and ground state.", "The gap in r²SCAN is typically 20 to 30% too narrow, by our tests."], "caution": "Some of these results are doubtful; see the notes after them.", "structure": {"cell": {"a": 3.264, "c": 14.125}, "sites": [["Mg", "3a", 0, 0, 0], ["C", "3b", 0, 0, 0.5], ["N", "6c", 0, 0, 0.4134]], "relaxed_in": "r²SCAN", "starting_structure": "a calculated one from the Materials Project"}, "values": {"host_band_gap_eV": 5.08, "stable_charges": [1, -1, -2], "further_charges_may_be_stable": true, "transition_levels": [{"charges": "+1/-1", "above_valence_band_eV": 3.84, "below_conduction_band_eV": 1.24}, {"charges": "-1/-2", "above_valence_band_eV": 4.62, "below_conduction_band_eV": 0.46}]}, "ground_state": {"method": "r²SCAN", "program": "our DFT code", "energy_above_hull_meV_per_atom": 0, "magnetic_order": "none"}, "notes_on_the_results": {"notes": ["VASP then ran HSE06 on five of the defect's structures and on the perfect cell, with the atoms held. Those are the states that were stable in r²SCAN or might become so, and the hybrid hasn't tested any other charge. The valence-band top is the perfect cell's highest level, moved by r²SCAN's step from its k-point to the true top, and the gap of 5.1 eV is HSE06's by our DFT code.", "As the Fermi level rises through the gap, the defect's charge goes from +1 to −1, then −2. (+1/−1) lies 3.84 eV above the valence-band top and 1.24 eV below the conduction-band bottom. It takes more than one electron at once, but there the charge 0 lies 0.07 eV higher, so near that a negative U isn't shown. (−1/−2) lies 4.62 eV above the valence-band top and 0.46 eV below the conduction-band bottom.", "Counting from the valence-band top, the study from r²SCAN's energies, in the same gap, has (+1/−1) at 3.75 eV; (−1/−2) at 4.78 eV.", "At a charge of +1, it has 6 N at 2.21 Å, where Mg had 6 N at 2.20 Å. At a charge of −1, it has 6 N at 2.12 to 2.45 Å and 2 C at 2.42 Å, where Mg had 6 N at 2.20 Å, and lies 0.4 Å off the site. At a charge of −2, with one unpaired electron and 75% of the atoms' spin on one Sc, two C and two N, it has 6 N at 2.05 to 2.35 Å, where Mg had 6 N at 2.20 Å, and 2 C atoms have moved 0.8 Å off their sites.", "In the study in r²SCAN, the last electron at a charge of −2 is bound hardly more deeply, if at all, than one that traps itself in the perfect crystal, which gains 0.82 eV with its self-interaction avoided. So it may belong or pass to the host, and that charge may not be stable. HSE06 often makes so wide a gap too narrow, by a few tenths of an eV or, in the widest, by over 2 eV, so levels may lie further from one edge or both than is given, and one just inside the true gap may be missed.", "The remaining notes are on the crystal's structure and ground state.", "Learned potentials relaxed some other structures of this formula and put them higher, and DFT didn't calculate them, so one may still be lower."]}, "run_times": {"this_property": ["Our DFT code, r²SCAN single point (4 atoms, 196 k-points): 2 s on 4 vCPUs (AMD EPYC).", "Our DFT code, HSE06 single point with band energies (4 atoms, 108 k-points, bands at 3 k-points): 5 s on 16 vCPUs (AMD EPYC).", "Our DFT code, r²SCAN single point with band energies (4 atoms, 392 k-points, bands at 4 k-points): 2 s on 4 vCPUs (AMD EPYC).", "Our DFT code, r²SCAN DFPT Γ-point phonons, permittivity and Born charges with their ground state (4 atoms, 196 k-points, 196-point k-mesh for the density and further k-points of its own for the field's response): 5 s on 4 vCPUs (AMD EPYC).", "pydefect, finite-size charge corrections, 23 runs: 2 to 3 s each on 4 vCPUs (AMD EPYC), summing to 47 s.", "Its runs, timed or not, include those on the perfect crystal, and the semilocal search for the defect's structures."]}}